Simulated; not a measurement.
{"formula": "Rb2PbPdBr6", "space_group": "Fm-3m", "property": "relaxed structure and formation energy", "method": {"name": "r²SCAN+rVV10", "program": "dft"}, "notes": ["A learned potential took the relaxation's first steps, and DFT finished it. No distortion of lower symmetry was looked for, except any that an order of spins or orbitals brings, so the crystal may be unstable against one.", "The values with spin–orbit coupling rest on a further run, with no atom moved and the spins started along c. All the others leave it out. In our tests on four compounds of Pb, formation energies lay 0.12 eV per atom below measured enthalpies on average without the coupling, and 0.03 below with it.", "The hull is built from a list of measured and predicted phases of these elements, in the same method. Most of those were relaxed by a learned potential and then loosely by DFT, which in a few left the potential's cell as it was.", "In our tests the cohesive energies of 22 transition metals missed by 0.4 eV per atom on average, and a compound carries its elements' errors in proportion.", "Without spin–orbit coupling, which lowers free atoms of Tl, Pb, Bi and Po, the cohesive energy is too high.", "The formation energy is relative to bcc Rb, fcc Pb, fcc Pd (ferromagnetic in r²SCAN+rVV10, unlike the real metal; the moments lower that metal by about 10 meV per Pd atom) and solid Br₂.", "Our list of phases has no other structure of this formula, so none was compared.", "Its gap is called direct or indirect in the zone of the magnetic cell, which is twice as large as the crystal's primitive cell and folds its bands.", "Without a U, the gap in r²SCAN+rVV10 of a compound with moments on an open d shell can be several times too narrow.", "r²SCAN+rVV10 can choose the wrong magnetic order, or give one to a crystal that really has none."], "caution": "Some of these results are doubtful; see the notes after them.", "values": {"formation_energy_eV_per_atom": -1.199, "energy_above_hull_meV_per_atom": 65, "cohesive_energy_eV_per_atom": 3.01, "band_gap_eV": 0.38, "gap_is_direct": false, "least_direct_gap_eV": 0.42, "density_g_per_cm3": 4.77, "volume_Å3_per_atom": 33.54, "magnetic_order": "antiferromagnetic", "kind_of_order_is_decided_in_this_method": false, "net_moment_μB_per_formula_unit": 0.0, "formation_energy_with_spin_orbit_eV_per_atom": -1.174, "band_gap_with_spin_orbit_eV": 0.28, "dimensions_of_bonding": 3, "is_polar": false, "nearest_neighbours_Å": {"Pd–Br": 2.62, "Pb–Br": 2.9, "Rb–Br": 3.9}, "neighbours": {"Rb": "12 Br at 3.90 Å [RbBr₁₂ cuboctahedron]", "Pb": "6 Br at 2.90 Å [PbBr₆ octahedron]", "Pd": "6 Br at 2.62 Å [PdBr₆ octahedron]", "Br": "1 Pd at 2.62 Å, 1 Pb at 2.90 Å (Pd–Br–Pb 180°) and 4 Rb at 3.90 Å"}, "lowest_mixture_of_other_formulas": [{"formula": "RbPdBr3", "space_group": "Pm-3m", "share_of_atoms": 0.5, "formation_energy_eV_per_atom": -1.071, "structure_is_from": "the Materials Project"}, {"formula": "RbPb2Br5", "space_group": "I4/mcm", "share_of_atoms": 0.343, "formation_energy_eV_per_atom": -1.324, "structure_is_from": "the Materials Project"}, {"formula": "Rb4PbBr6", "space_group": "R-3c", "share_of_atoms": 0.157, "formation_energy_eV_per_atom": -1.75, "structure_is_from": "the Materials Project"}], "energy_above_that_mixture_meV_per_atom": 65}, "structure": {"cell": {"a": 11.029}, "sites": [["Rb", "8c", 0.25, 0.25, 0.25], ["Pb", "4a", 0, 0, 0], ["Pd", "4b", 0.5, 0.5, 0.5], ["Br", "24e", 0.2627, 0, 0]], "relaxed_in": "r²SCAN+rVV10", "before_relaxation": {"source": "a calculated one from the Open Quantum Materials Database", "space_group": "Fm-3m", "cell": {"a": 11.152}, "sites": [["Rb", "8c", 0.25, 0.25, 0.25], ["Pb", "4a", 0, 0, 0], ["Pd", "4b", 0.5, 0.5, 0.5], ["Br", "24e", 0.2626, 0, 0]]}}, "notes_on_the_results": {"notes": ["Through its 6 Br, Pb shares corners with 6 Pd. Through its 6 Br, Pd shares corners with 6 Pb. That count leaves out Rb.", "The magnetic order is undecided, since the states that were compared may fill their orbitals differently.", "In its magnetic order, a distortion strains the crystal by up to 0.4% and shifts atoms by up to 0.03 Å, which is averaged out in the structure that is given.", "Spin–orbit coupling changes the gap by at most a third, and on average narrows the direct gaps by under a third of the least one, so the bands are taken not to be inverted by it."], "on_the_method": {"known_error": "On compounds with a large volume per atom in our tests, it missed measured formation enthalpies by 0.06 eV per atom and volumes by 1.7% on average. Its competing phases and elements may have used any of our builds. Put on one zero, their energies agreed within 0.13 meV per atom in nine of ten, but about one magnetic run in fifty ended in another state."}}, "run_times": {"relaxation_and_ground_state": ["The learned potential PET-MAD, first guess at the structure, which DFT may not use (10 atoms): 13 s on 4 vCPUs (AMD EPYC).", "r²SCAN+rVV10 single point, 10 runs (10 atoms): from 8 s (5×5×5 k-mesh, light settings) to 22 s (4×4×4 k-mesh, spin-polarised, light settings) on 4 vCPUs (Intel Xeon), summing to 2.5 min.", "r²SCAN+rVV10 single point, 3 runs (20 atoms, spin-polarised, light settings): from 11 s (54 k-points) to 14 s (64 k-points) on 16 vCPUs (Intel Xeon), summing to 36 s.", "r²SCAN+rVV10 relaxation, 6 runs (spin-polarised): from 9 s (10 atoms, 5×5×5 k-mesh, 4 steps) to 35 s (10 atoms, 4×4×4 k-mesh, 9 steps) on 16 vCPUs (Intel Xeon), summing to 1.9 min.", "r²SCAN+rVV10 single point with band energies, 5 runs (20 atoms, spin-polarised): from 16 s (64 k-points, bands at 7 k-points) to 65 s (64 k-points, bands at 33 k-points) on 16 vCPUs (Intel Xeon), summing to 2.9 min.", "r²SCAN+rVV10+SOC single point with band energies, 2 runs (20 atoms, 25 k-points): 63 s (bands at 10 k-points) and 74 s (with a search for the band edges over many further k-points) on 16 vCPUs (Intel Xeon).", "Together these used 2.2 vCPU-hours."]}}